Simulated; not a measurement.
{"formula": "V5W3", "space_group": "Cmmm", "property": "surface energy and work function", "of": {"face": "(1 1 0)", "terminations": ["2 V, with VW at 1.51 Å beneath it as cut", "VW, with VW at 1.54 Å and VW at 3.08 Å beneath it as cut"]}, "method": {"name": "r²SCAN on a slab", "program": "dft", "known_error": "In our r²SCAN tests, work functions were 0.2 eV too low on average and up to 0.7 (37 faces of 16 crystals), and five elements' mean surface energies within 21% of measurement; compounds' are untested."}, "notes": ["The surface stress is rough: in our test on one face of a metal, it went from 0.8 to 1.9 N/m with the mesh and the thickness.", "The cut breaks 37.5 V–W (2.61 to 3.05 Å) and 26.8 V–V (2.61 to 3.05 Å) bonds per nm², for the two new faces together.", "The slab's two sides differ, so its energy and stress are their means, and any pair of numbers is in the order of the terminations.", "The slab is bare and stoichiometric. A learned potential (PET-OMat) chose its cut and starting positions, from which r²SCAN relaxed it, with its middle held. A reconstruction may have been missed, and no other thickness was tried.", "The values leave out spin–orbit coupling."], "values": {"mean_surface_energy_J_per_m2": 3.28, "work_function_eV": [3.71, 4.0], "mean_tensile_surface_stress_averaged_over_directions_N_per_m": 2.0, "outer_atoms_move_out_from_slab_middle_A": [{"V": -0.16}, {"V": -0.13, "W": -0.12}]}, "structure": {"cell": {"a": 8.464, "b": 8.798, "c": 3.062}, "sites": [["V", "2a", 0, 0, 0], ["V", "4e", 0.25, 0.25, 0], ["V", "4h", 0.2497, 0, 0.5], ["W", "2b", 0.5, 0, 0], ["W", "4j", 0, 0.2452, 0.5]], "relaxed_in": "r²SCAN", "starting_structure": "a calculated one from the Alexandria database", "slab": {"atoms": 24, "thickness_A": 18.3, "surface_cell": {"a": 3.06, "b": 6.1, "gamma": 90.0}}}, "ground_state": {"method": "r²SCAN", "program": "dft", "energy_above_hull_meV_per_atom": 12, "magnetic_order": "none"}, "run_times": {"this_property": ["The learned potential PET-OMat, first guess at the structure, which DFT may not use (8 atoms): 10 s on 4 vCPUs (AMD EPYC).", "The learned potential PET-OMat, screening and relaxations of candidate slabs, 4 runs (at most 112 atoms): from 24 s (1 face) to 1.7 min (12 faces) on 16 vCPUs (Intel Xeon), summing to 3.1 min.", "r²SCAN relaxation in a fixed cell, 3 runs (24 atoms, cell with vacuum, 5 steps): from 3.8 min (60 k-points) to 5.8 min (72 k-points) on 16 vCPUs (AMD EPYC), summing to 14 min.", "r²SCAN single point, 6 runs: from 33 s (8 atoms, 1,782 k-points) to 1.8 min (24 atoms, 162 k-points, cell with vacuum) on 16 vCPUs (AMD EPYC), summing to 7.0 min.", "Together these used 6.4 vCPU-hours.", "These runs were for 3 cuts of its faces together."]}}